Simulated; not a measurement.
{"formula": "Hf2ZrTi3N6", "space_group": "C2/m", "property": "band gap", "method": {"name": "HSE06, without phonons or spin–orbit coupling", "program": "dft", "known_error": "In our tests HSE06 closed several narrow gaps, of up to 0.3 eV, and an optical one of 0.75 eV. A zero can also be false where the real crystal has a lower symmetry."}, "notes": ["The calculation keeps the crystal's symmetry, so it could miss a gap that needs orbitals or charges to order, or atoms to pair."], "values": {"band_gap_eV": 0.0}, "structure": {"cell": {"a": 5.411, "b": 9.374, "c": 5.36, "beta": 109.66}, "sites": [["Hf", "4g", 0, 0.3335, 0], ["Zr", "2a", 0, 0, 0], ["Ti", "2d", 0, 0.5, 0.5], ["Ti", "4h", 0, 0.1664, 0.5], ["N", "4i", 0.2509, 0, 0.7389], ["N", "8j", 0.2443, 0.331, 0.7397]], "relaxed_in": "r²SCAN", "starting_structure": "a calculated one from the Alexandria database"}, "ground_state": {"method": "r²SCAN", "program": "dft", "energy_above_hull_meV_per_atom": 59, "band_gap_eV": 0.0, "band_gap_with_spin_orbit_eV": 0.0, "magnetic_order": "none"}, "run_times": {"this_property": ["HSE06 single point with band energies (12 atoms, 5×5×5 k-mesh, bands at 12 k-points): 27 s on 16 vCPUs (AMD EPYC).", "HSE06 single point (12 atoms, 5×5×5 k-mesh): 26 s on 16 vCPUs (AMD EPYC).", "Together these used 14 vCPU-minutes."]}}